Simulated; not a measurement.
{"formula": "MgCo2B6", "space_group": "Immm", "property": "Bader charges", "method": {"name": "r²SCAN, with Bader's analysis of the density", "program": "our DFT code", "known_error": "In our tests on over 100 crystals, our DFT code's and VASP's mean charges of an element differed by 0.01 e in the median, and by about 0.3 e at most, in perchlorates, where our DFT code's match a calculation with all the electrons."}, "notes": ["Sites are numbered by element in the order of the structure's list, and are given only where an element's atoms differ by 0.05 e or more.", "A Bader charge is not an oxidation state: in a salt it's usually smaller, and in an alloy it also counts how the atoms share the space.", "Our own script averages the atoms' charges, and gives any maximum of the density on a bond between two like atoms of a non-metal or metalloid to those atoms.", "Electrons between the atoms, as in an electride, count as an atom's unless the density has a maximum there.", "The remaining notes are on the crystal's structure and ground state.", "r²SCAN puts the magnetic metals Cr, Fe and Co too low in energy beside many of their compounds, so one that has been made can seem unstable, most of all where that element is among its competing phases."], "values": {"mean_charges_e": {"Mg": 1.72, "Co": 0.27, "B": -0.37}, "charges_of_unlike_sites_e": {"B1": -0.55, "B2": -0.29}, "mean_basin_volumes_Å3": {"Mg": 5.4, "Co": 9.1, "B": 8.6}}, "structure": {"cell": {"a": 3.02, "b": 5.914, "c": 8.396}, "sites": [["Mg", "2a", 0, 0, 0], ["Co", "4j", 0.5, 0, 0.347], ["B", "4h", 0, 0.1538, 0.5], ["B", "8l", 0, 0.2427, 0.3074]], "relaxed_in": "r²SCAN", "starting_structure": "a calculated one from the Alexandria database"}, "ground_state": {"method": "r²SCAN", "program": "our DFT code", "energy_above_hull_meV_per_atom": 71, "magnetic_order": "none"}, "run_times": {"this_property": ["Our DFT code, r²SCAN single point with Bader charges (9 atoms, 1,152 k-points): 25 s on 4 vCPUs (AMD EPYC)."]}}